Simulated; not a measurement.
{"formula": "Hf2NiPdSn2", "space_group": "Pm", "property": "orbital make-up of the electronic states", "method": {"name": "r²SCAN, with Löwdin's projections of the states", "program": "our DFT code", "known_error": "In our tests on 61 crystals, our DFT code and VASP agreed within 0.05 eV on a centre and 1 point on a share nine times in ten, but another choice of orbitals often changes a share by 10 to 60% of itself, and typically moves a centre by 0.1 eV, or by 0.3 for an early metal's d and 0.7 for a metal's p."}, "notes": ["Our DFT code projects the states on free atoms' orbitals, made orthogonal by Löwdin's method, and our own script averages over energy, so counts and shares are approximate.", "A shell's centre is the mean energy of the middle 80% of its filled states, over all its element's atoms, and its marks are the means around their 10% and 90% points. Its count includes its share of the bonds, so a formally empty shell has one too.", "Energies are from the valence-band top, and states are counted down to −12 eV, or −17 for Hf 5d, Sn 5s and Sn 5p. A shell may have gaps between its marks, so its centre is a mean and needn't be a level. Weight in a distant band can pull a mark far out, and the centre too.", "The shares of the highest filled and the lowest empty state are means over any states that are degenerate with them. Those within 0.3 eV can differ, since a flatter band nearby can outweigh that state.", "The rest of the states lies in shells that aren't named, such as most elements' outer s, or in no orbital, as between the atoms. Most metals' empty p shells aren't projected on, so their neighbours' counts and shares take in part of that weight.", "These states are calculated without spin–orbit coupling, which would split Hf 5d and Sn 5p.", "The remaining notes are on the crystal's structure and ground state.", "In an intermetallic compound, boride, carbide or silicide of a transition metal, the gap in r²SCAN can be too wide as well as too narrow."], "structure": {"cell": {"a": 7.608, "b": 4.382, "c": 14.546, "beta": 99.85}, "sites": [["Hf", "1a", 0, 0, 0], ["Hf", "1a", 0.2426, 0, 0.7502], ["Hf", "1a", 0.4917, 0, 0.5021], ["Hf", "1a", 0.747, 0, 0.2444], ["Hf", "1b", 0.006, 0.5, 0.5039], ["Hf", "1b", 0.2469, 0.5, 0.2445], ["Hf", "1b", 0.5021, 0.5, 0.0035], ["Hf", "1b", 0.7597, 0.5, 0.7556], ["Ni", "1a", 0.1863, 0, 0.5651], ["Ni", "1a", 0.6878, 0, 0.0623], ["Ni", "1a", 0.9403, 0, 0.8155], ["Ni", "1b", 0.187, 0.5, 0.0616], ["Pd", "1a", 0.4339, 0, 0.31], ["Pd", "1b", 0.4375, 0.5, 0.8146], ["Pd", "1b", 0.6872, 0.5, 0.5658], ["Pd", "1b", 0.9368, 0.5, 0.3106], ["Sn", "1a", 0.1237, 0, 0.3796], ["Sn", "1a", 0.3716, 0, 0.1191], ["Sn", "1a", 0.6328, 0, 0.8787], ["Sn", "1a", 0.8809, 0, 0.6296], ["Sn", "1b", 0.1217, 0.5, 0.8787], ["Sn", "1b", 0.368, 0.5, 0.6256], ["Sn", "1b", 0.6248, 0.5, 0.3759], ["Sn", "1b", 0.8741, 0.5, 0.1196]], "relaxed_in": "r²SCAN", "starting_structure": "a calculated one from the Open Quantum Materials Database"}, "values": {"filled_shells": {"Hf 5d": {"electrons_per_atom": 3.0, "centre_eV": -2.36, "lower_mark_eV": -6.1, "upper_mark_eV": -0.6}, "Ni 3d": {"electrons_per_atom": 8.8, "centre_eV": -2.38, "lower_mark_eV": -3.2, "upper_mark_eV": -1.4}, "Pd 4d": {"electrons_per_atom": 9.1, "centre_eV": -4.19, "lower_mark_eV": -5.1, "upper_mark_eV": -2.8}, "Sn 5s": {"electrons_per_atom": 1.3, "centre_eV": -7.95, "lower_mark_eV": -9.2, "upper_mark_eV": -3.7}, "Sn 5p": {"electrons_per_atom": 3.1, "centre_eV": -2.84, "lower_mark_eV": -5.2, "upper_mark_eV": -0.9}}, "shares_within_0.3_eV_of_the_valence_band_top_percent": {"Hf 5d": 76, "Sn 5p": 15, "Ni 3d": 2, "Pd 4d": 2, "the rest": 5}, "shares_within_0.3_eV_of_the_conduction_band_bottom_percent": {"Hf 5d": 50, "Ni 3d": 22, "Sn 5p": 17, "Pd 4d": 7, "the rest": 3}, "shares_of_the_highest_filled_state_percent": {"Hf 5d": 84, "Sn 5p": 8, "Ni 3d": 2, "Pd 4d": 1, "the rest": 6}, "shares_of_the_lowest_empty_state_percent": {"Hf 5d": 49, "Ni 3d": 28, "Sn 5p": 15, "Pd 4d": 7, "the rest": 2}}, "ground_state": {"method": "r²SCAN", "program": "our DFT code", "energy_above_hull_meV_per_atom": 12, "magnetic_order": "none"}, "run_times": {"this_property": ["Our DFT code, r²SCAN single point with density of states (24 atoms, 84 k-points, 416-point k-mesh for the density of states): 5.4 min on 16 vCPUs (AMD EPYC)."]}}